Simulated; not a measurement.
{"title": "Selective deposition: RuO₄ [ruthenium tetroxide] on a layer of the inhibitor MeSO₃H [methanesulfonic acid] on methylated amorphous SiO₂ (a model of SiOCH), with 2.8 Si–CH₃ and 1.4 OH per nm²", "layer": {"each_molecule_binds_by": "MeSO₃H + OH* → CH₃SO₃* + H₂O", "molecules_in_the_full_cell": 1, "molecules_per_nm2": 0.7, "note": "The layer is taken as given here, whether or not it would form and last at a process's temperature."}, "notation": "A star marks what is bound to the surface, and an inhibitor's group is written as its formula in square brackets.", "series": [{"series": "Selective deposition: RuO₄ [ruthenium tetroxide] on a layer of MeSO₃H [methanesulfonic acid] on each surface", "what_changes": "the surface"}, {"series": "Selective deposition: each precursor on a layer of MeSO₃H [methanesulfonic acid] on methylated amorphous SiO₂ (a model of SiOCH), with 2.8 Si–CH₃ and 1.4 OH per nm²", "what_changes": "the precursor"}, {"series": "Selective deposition: RuO₄ [ruthenium tetroxide] on a layer of each inhibitor on methylated amorphous SiO₂ (a model of SiOCH), with 2.8 Si–CH₃ and 1.4 OH per nm²", "what_changes": "the inhibitor"}], "method": {"slab": "The slab was cut from a glass that the learned potential PET-MAD-S 1.6 quenched from the melt, and that r²SCAN+rVV10 relaxed to zero stress. Its lower part is held, and the cut bonds there are capped with H or OH. That potential chose which silanols to condense, and CH₃ then took the place of four of the six OH that were left. One OH lies in the open, and the other is sheltered, on a Si that also bears a CH₃. r²SCAN+rVV10 relaxed that, and found none of a learned potential's annealed forms lower. Learned potentials proposed the layer's packing. For this record DFT relaxed all but the 34 held atoms of the slab's 115 (Si₂₉C₅H₂₂SO₅₈), in a periodic cell of 12.05 by 12.04 Å at 91° (1.45 nm²) that is 25 Å high.", "dft": "Plane-wave PAW DFT, with a cutoff of 540 eV (around which the plane waves fade out), the Γ point alone, Gaussian smearing of 0.01 eV and a dipole correction. Each gas is one molecule in a box, at the same cutoff. Structures were converged on r²SCAN+rVV10's own forces, to 0.05 eV/Å, or at worst 0.1, unless a doubt says otherwise, by our optimiser, in which a learned potential only chooses the next point. Each energy is then a single point with a search for lower electronic states, magnetic ones included. The values in HSE06-D3(BJ), optB88-vdW, rev-vdW-DF2 and ωB97M-V are such single points on r²SCAN+rVV10's structures, and not those methods' own minima or saddles.", "search": "The structures were proposed by the potential PET-MAD (PET-MAD-S 1.6, learned from r²SCAN without spin), with D3(BJ) added. For binding, the whole precursor was dropped on the layer from up to 32 starts, and the lowest were briefly annealed with the layer. A reaction's own start counts as bound too, unless the potential's way in to it has a hump that would hinder it. A lower start behind such a hump is noted, or listed as a reaction if it binds by over 1.8 eV. Each search's energies count from the lowest, in DFT, of a few forms of the layer alone, among them any lower one that it had itself made. These reactions were searched, unless a note says otherwise: the sort that is fastest on the clean face and up to two others, at the roomiest places that the layer leaves, and the likeliest of a few sorts of attack on the inhibitor. For each, the precursor was lowered into the layer from up to 32 starts, held with its bonds half made, and annealed. The lowest structures were climbed to saddles, or scanned along those bonds. Where the top was low, the precursor was also drawn back out by stages, to look for a higher point on its way in. DFT then converged the best path's top and its products, but didn't follow the path between them. A saddle has a negative curvature in DFT along the reacting bonds, and may have soft unstable motions besides. Where none was reached, the top is a structure that springs held, without the springs' energy, which can lie above or below the true saddle. Where the way in has a top too, the values are for the one whose free energy at 500 K is estimated to be higher, and each rate takes whichever is higher by its own method and temperature. A second learned potential also annealed some of the best structures, and its structure is used where DFT found that clearly lower. A lower pose or path, or another reaction altogether, may exist.", "states": "All of these are r²SCAN+rVV10's, unless a key names another method. An atom's number is its place in the cell, and a bonded neighbour is any atom within about 1.3 times the sum of the covalent radii, which at a saddle can be a mere contact. Energies count from the surface before the step, with any arriving gas far away. Atoms' moments are Hirshfeld's. A slab's gap and edges are those of the whole thin slab at its k-points, surface states and underside included, so they aren't the material's own. The dipole is the whole cell's, and is positive where its positive end is on top. The room above a site is the mean distance to the inhibitors' nearest heavy atom from points 1.5, 3 and 4.5 Å above it, each counted up to 6 Å. Positions are those of the precursor and the atoms that hold it, with the vacuum along +z.", "rates": "Rates are by transition-state theory, from each named method's energies on r²SCAN+rVV10's structures, with a value for each temperature. The spread is the range of the methods' logarithms. rev-vdW-DF2 and optB88-vdW are close kin, so their agreement shows little. Gases are ideal, with their translation, rigid rotation, symmetry number and spin. Calculated vibrations are r²SCAN+rVV10's harmonic ones, of the whole molecule and of the surface's light atoms that it engages. A small imaginary one counts as real, and any under 50 cm⁻¹ is raised to that. Vibrations from the clean face are r²SCAN+rVV10's harmonic ones for the same sort of state without the inhibitor, so they leave out any entropy that crowding takes. Estimated vibrations come from a rule of ours, which turns a gas's rigid motions into soft vibrations and is fitted to calculated ones, so their prefactors are only typical ones. On 919 calculated states, most of them outside that fit, it misses the free energy's thermal part by 12% on average (about 13-fold in a rate at 280 °C), and by far more with bulky ligands, so it's shifted to match a like calculated state where there is one. Every site is taken to cover 0.2 nm², to match the calculated one, to ignore its neighbours and to trap each molecule that strikes it while it's empty. Desorption follows from that by detailed balance. “At once” marks a constant over kT/h, about 10¹³ s⁻¹, where this theory fails and no spread is given. A reaction's rate is how fast an unreacted site is converted for good, if that were its only reaction. A product can fall back until its by-product leaves, or until a further step uses it up, which is assumed to take a second. Only the time that a site spends unreacted is counted, so a rate can exceed that step's. The rate includes the wait for a molecule, so it can't exceed the collisions, and methods that all reach that limit may still differ on the barrier. Tunnelling, other conformers and a weakly bound molecule's free gliding are left out, so the spread isn't the whole error. These are single steps on an ideal face, and not rates of growth."}, "known_errors": ["This method's transition states missed our check against measurements: r²SCAN+rVV10 put 18 of 19, mostly of small molecules on silicon and metals, lower against the gas than experiments do, and was off by 0.38 eV on average (76% of their mean size, or 3.7 decades in a rate at 250 °C), and rev-vdW-DF2 by 0.30 eV (59%). A second check judged r²SCAN+rVV10's mean errors by pass marks that we fixed beforehand. Its measurements are mostly of small molecules, and its desorptions mostly of weakly bound ones, near 200 K. The 55 free-energy barriers to desorption from metals were 22% off, mostly too high, which passes, but is no better than guessing one value for all (rev-vdW-DF2 was 30% off, mostly too low, and misses). Without Au and Ag r²SCAN+rVV10's error is 32%, which would miss. The 31 on bare oxides and graphite were 18% off, which passes (rev-vdW-DF2 was 29% off, and misses). The 20 prefactors of desorption were 1.5 decades off, mostly too high, which only just passes, but is no better than guessing one value for all. The 16 free-energy barriers to a first reaction on metals were 26% off, mostly too low, which misses (rev-vdW-DF2 was 26% off, mostly too low, and misses). The 14 free-energy barriers to a layer's decomposition on metals were 51% off, mostly too high, which misses, and is no better than guessing one value for all (rev-vdW-DF2 was 50% off, and misses). The worst was four times too high, in a perfect layer that left its fragments no free site, and 3 more layers gave no value. The 10 chances that a precursor reacts at a collision were 4.2 decades off, too high in 8, which misses, and is no better than guessing one value for all (rev-vdW-DF2 was 4.0 decades off, too high in 8, and misses). About half of those references are our estimates from the dose that saturates a face, whereas the calculation is for its best site. The 12 chances that H₂ or CH₄ reacts at a collision with a metal were 1.6 decades off, too high in 12, which passes (rev-vdW-DF2 was 1.0 decades off, too high in 10, and passes). The 43 full layers' densities were 27% off, which misses. On metals the outcome was right for 42 of 43 molecules that react on heating, and 18 of 27 that leave whole, which misses. Another 5 of its slowest cases hadn't ended. No rate was checked for a precursor of Mo, Ru or Hf, on a native oxide, or for any precursor on a layer.", "The layer is one packing in a small periodic cell, on an ideal slab, and a missing molecule repeats in every cell. A real layer has a range of gaps, and boundaries and dirt, and can spread aside to make room. A co-reactant can also change it, as by hydrolysing a silane's remaining ligands. So these numbers don't say whether a real film grows. No barrier in a layer has been checked against a measurement.", "Forty cases on layers were searched again, from another seed and with twice the effort. In r²SCAN+rVV10, 76 bound states moved by 0.06 eV on average (5% of the binding), and three were lower by 0.2 to 0.9 eV. 126 reactions' tops moved by 0.15 eV (13% of their mean distance from the gas's level): 12 were lower by 0.2 to 1.3 eV, and 14 higher by 0.2 to 1.0. So the fastest rate at 250 °C moved over a hundredfold on 17 of 75 faces. Both searches share their potentials and their rules for sites, and can miss the same path.", "Outside the rates, energies are electronic ones, extrapolated to no smearing, with no zero-point, thermal or entropy terms and no spin–orbit coupling. They hold for this slab and coverage, and the slab's size wasn't varied for this case.", "These are calculated steps on ideal slabs, and no forecast of whether or where a film grows, even where the methods agree. A rule that we built on such steps called 22 of 50 published cases of selective deposition rightly (44%), where always saying “no selectivity” gets 25.", "The SiOCH slab may not be in its lowest form. "], "doubts": ["This is one patch of 1.5 nm² of one glass, whose sites differ from each other and from other patches'. It has strained small rings, and hollows about 5 Å deep. Its methyls are all on top, where a real low-k film also has them inside, and often pores."], "on_the_full_layer": {"the_layer_alone": {"room_above_the_roomiest_site_Å": 6.0, "gap_eV": {"r²SCAN+rVV10": 6.4, "HSE06-D3(BJ)": 7.43}, "band_edges_from_the_vacuum_eV": {"r²SCAN+rVV10": {"highest_filled": -7.73, "lowest_empty": -1.33}, "HSE06-D3(BJ)": {"highest_filled": -8.56, "lowest_empty": -1.13}}, "dipole_e_Å": -0.08}, "binding": {"value": {"quantity": "adsorption energy of the whole precursor, which is negative where it binds", "eV": {"r²SCAN+rVV10": -0.48, "HSE06-D3(BJ)": -0.62, "optB88-vdW": -0.61, "rev-vdW-DF2": -0.4, "ωB97M-V": -0.47}, "agreement": "The slab's 5 methods with dispersion agree on the sign, and span 0.22 eV, or 46% of r²SCAN+rVV10's value."}, "held_by": "no bond or hydrogen bond, going by distances", "shortest_distances_Å": {"its Ru to the face's O": 3.47}, "height_of_its_Ru_above_the_undisturbed_layer's_highest_heavy_atom_Å": -2.1, "bader_charge_of_the_bound_molecule_e": -0.04}, "reactions": [{"sort": "addition of the face's C–H to two of its oxo ligands", "equation": "C–H* + RuO₄ → C–(RuO₄·H)*", "outcome": "DFT converged a saddle, which in the learned potential leads from the whole precursor to the products. On the way in between the inhibitors, the potential found no hump that lay above both its own top of the reaction and a level 1.1 eV under the gas.", "values": [{"quantity": "energy of the saddle, from the layer and the gas apart", "eV": {"r²SCAN+rVV10": 0.81, "HSE06-D3(BJ)": 0.66, "optB88-vdW": 0.74, "rev-vdW-DF2": 0.9, "ωB97M-V": 0.84}, "agreement": "The slab's 5 methods with dispersion agree on the sign, and span 0.24 eV, or 30% of r²SCAN+rVV10's value."}, {"quantity": "barrier, from the bound precursor to the saddle", "eV": {"r²SCAN+rVV10": 1.29, "HSE06-D3(BJ)": 1.29, "optB88-vdW": 1.35, "rev-vdW-DF2": 1.31, "ωB97M-V": 1.3}, "agreement": "The slab's 5 methods with dispersion span 0.06 eV, or 5% of r²SCAN+rVV10's value."}, {"quantity": "that top less the same reaction's on the clean face, each from its own reactants apart, in its own cell and at its own best site, which needn't be the same one", "eV": {"r²SCAN+rVV10": 0.03, "HSE06-D3(BJ)": 0.07, "optB88-vdW": 0.06, "rev-vdW-DF2": 0.08, "ωB97M-V": 0.05}, "agreement": "The slab's 5 methods with dispersion agree on the sign, and span 0.05 eV."}, {"quantity": "reaction energy with all the products on the surface, from the layer and the gas apart", "eV": {"r²SCAN+rVV10": -0.72, "HSE06-D3(BJ)": -1.54, "optB88-vdW": -0.59, "rev-vdW-DF2": -0.41, "ωB97M-V": -1.94}, "agreement": "The slab's 5 methods with dispersion agree on the sign, and span 1.53 eV, or 212% of r²SCAN+rVV10's value."}], "states": [{"state": "the reaction's top", "energy_eV": 0.81, "lengths_Å": {"H103–O120": 1.13, "O119–C102": 2.23, "C102–H103": 1.47}, "height_of_its_Ru_above_the_undisturbed_layer's_highest_heavy_atom_Å": -1.6, "bonded_neighbours_Å": {"C102": "H104 1.08, H105 1.09, Si72 1.86", "H103": "O120 1.13", "O119": "Ru116 1.73", "O120": "H103 1.13, Ru116 1.78"}, "bader_charges_e": {"C102": -0.83, "H103": 0.44, "O119": -0.63, "O120": -0.81}, "gap_eV": {"r²SCAN+rVV10": 2.0, "HSE06-D3(BJ)": 2.99}, "dipole_e_Å": -0.17}, {"state": "the products on the surface", "energy_eV": -0.72, "lengths_Å": {"H103–O120": 0.97, "O119–C102": 1.42, "C102–H103": 2.55}, "height_of_its_Ru_above_the_undisturbed_layer's_highest_heavy_atom_Å": -1.2, "bonded_neighbours_Å": {"C102": "H105 1.10, H104 1.10, O119 1.42, Si72 1.87", "H103": "O120 0.97", "O119": "C102 1.42, Ru116 1.90", "O120": "H103 0.97, Ru116 1.88"}, "bader_charges_e": {"C102": -0.19, "H103": 0.56, "O119": -0.96, "O120": -0.95}, "gap_eV": {"r²SCAN+rVV10": 1.34, "HSE06-D3(BJ)": 2.77}, "dipole_e_Å": -0.25}], "positions_Å": {"the reaction's top": "Si72 8.51 5.82 14.58; C102 7.29 6.17 15.94; H103 6.13 6.32 15.04; H104 7.46 5.50 16.77; H105 7.26 7.20 16.30; Ru116 3.98 5.94 15.78; O117 3.13 7.16 16.57; O118 3.18 4.57 15.23; O119 5.33 5.48 16.76; O120 5.13 6.57 14.57"}}, {"sort": "an attack at a C–H bond of the inhibitor's, whose carbon is bonded to S", "equation": "[CH₂O₃S]H* + RuO₄ → [CH₂O₃S]ORuO₂(OH)*", "outcome": "DFT converged a saddle. On the way in between the inhibitors, the potential found no hump that lay above both its own top of the reaction and a level 1.1 eV under the gas.", "doubts": ["Some of these results are doubtful; see the notes after them."], "values": [{"quantity": "energy of the saddle, from the layer and the gas apart", "eV": {"r²SCAN+rVV10": 1.12, "HSE06-D3(BJ)": 1.03, "optB88-vdW": 1.07, "rev-vdW-DF2": 1.15, "ωB97M-V": 1.21}, "agreement": "The slab's 5 methods with dispersion agree on the sign, and span 0.18 eV, or 16% of r²SCAN+rVV10's value."}, {"quantity": "barrier, from the bound precursor to the saddle", "eV": {"r²SCAN+rVV10": 1.6, "HSE06-D3(BJ)": 1.66, "optB88-vdW": 1.68, "rev-vdW-DF2": 1.56, "ωB97M-V": 1.67}, "agreement": "The slab's 5 methods with dispersion span 0.12 eV, or 7% of r²SCAN+rVV10's value."}, {"quantity": "reaction energy with all the products on the surface, from the layer and the gas apart", "eV": {"r²SCAN+rVV10": -0.84, "HSE06-D3(BJ)": -1.65, "optB88-vdW": -0.67, "rev-vdW-DF2": -0.57, "ωB97M-V": -2.06}, "agreement": "The slab's 5 methods with dispersion agree on the sign, and span 1.49 eV, or 177% of r²SCAN+rVV10's value."}], "notes": ["In ωB97M-V the atoms' moments differ much from r²SCAN+rVV10's in the reaction's top."], "states": [{"state": "the reaction's top", "energy_eV": 1.12, "lengths_Å": {"H114–O117": 1.1, "C108–O118": 2.24, "C108–H114": 1.51}, "height_of_its_Ru_above_the_undisturbed_layer's_highest_heavy_atom_Å": 1.1, "bonded_neighbours_Å": {"C108": "H113 1.08, H115 1.09, S109 1.75", "H114": "O117 1.10", "O117": "H114 1.10, Ru116 1.78", "O118": "Ru116 1.72"}, "bader_charges_e": {"C108": -0.24, "H114": 0.47, "O117": -0.8, "O118": -0.61}, "gap_eV": {"r²SCAN+rVV10": 1.93, "HSE06-D3(BJ)": 2.91}, "dipole_e_Å": -0.28}, {"state": "the products on the surface", "energy_eV": -0.84, "lengths_Å": {"H114–O117": 0.98, "C108–O118": 1.39, "C108–H114": 2.59}, "height_of_its_Ru_above_the_undisturbed_layer's_highest_heavy_atom_Å": 1.3, "bonded_neighbours_Å": {"C108": "H113 1.09, H115 1.09, O118 1.39, S109 1.82", "H114": "O117 0.98", "O117": "H114 0.98, Ru116 1.87", "O118": "C108 1.39, Ru116 1.90"}, "bader_charges_e": {"C108": 0.48, "H114": 0.61, "O117": -0.97, "O118": -0.99}, "gap_eV": {"r²SCAN+rVV10": 1.48, "HSE06-D3(BJ)": 2.95}, "dipole_e_Å": -0.55}], "notes_on_the_results": {"doubts": ["Its saddle wasn't followed down to the reactants and the products."]}}], "not_searched": ["The clean face's reaction O–H* + RuO₄ → O–RuO₃(OH)* wasn't searched here."], "rates": {"celsius": [150, 250, 350], "gas_pressure_Pa": 10, "log10_collisions_with_a_site_per_second": [4.3, 4.3, 4.2], "the_whole_molecule": {"vibrations": "estimated", "entropy_of_adsorption_J_per_mol_K_at_250_C_and_1_bar": -141, "desorption": {"log10_prefactor_per_second_at_250_C": 15.4, "arrhenius_activation_energy_eV_at_250_C": {"r²SCAN+rVV10": 0.37, "rev-vdW-DF2": 0.29, "optB88-vdW": 0.5, "HSE06-D3(BJ)": 0.51, "ωB97M-V": 0.35}, "log10_rate_constant_per_second": {"r²SCAN+rVV10": [11.0, 11.9, 12.4], "rev-vdW-DF2": [11.9, 12.6, 13.0], "optB88-vdW": [9.5, 10.6, 11.4], "HSE06-D3(BJ)": [9.3, 10.5, 11.3], "ωB97M-V": [11.2, 12.0, 12.5], "spread": [2.6, 2.1, 1.7]}}, "log10_share_of_sites_taken_if_it_did_not_react": {"r²SCAN+rVV10": [-6.7, -7.6, -8.2], "rev-vdW-DF2": [-7.6, -8.3, -8.8], "optB88-vdW": [-5.2, -6.4, -7.1], "HSE06-D3(BJ)": [-5.0, -6.2, -7.0], "ωB97M-V": [-6.9, -7.8, -8.3], "spread": [2.6, 2.1, 1.8]}}, "reactions": [{"equation": "C–H* + RuO₄ → C–(RuO₄·H)*", "note": "By r²SCAN+rVV10 at 350 °C its product mostly falls back, so its rate rests on the assumed further step, and would be higher if that is quicker.", "vibrations": "calculated and from the clean face and estimated", "over_its_transition_state_from_the_bound_molecule": {"log10_prefactor_per_second_at_250_C": 11.7, "arrhenius_activation_energy_eV_at_250_C": {"r²SCAN+rVV10": 1.17, "rev-vdW-DF2": 1.19, "optB88-vdW": 1.24, "HSE06-D3(BJ)": 1.17, "ωB97M-V": 1.19}, "log10_rate_constant_per_second": {"r²SCAN+rVV10": [-2.3, 0.4, 2.2], "rev-vdW-DF2": [-2.5, 0.2, 2.0], "optB88-vdW": [-3.1, -0.3, 1.7], "HSE06-D3(BJ)": [-2.3, 0.4, 2.2], "ωB97M-V": [-2.5, 0.2, 2.1], "spread": [0.8, 0.7, 0.5]}}, "log10_reverse_rate_constant_per_second": {"r²SCAN+rVV10": [-3.4, -0.2, 1.9], "rev-vdW-DF2": [-0.7, 1.9, 3.7], "optB88-vdW": [-1.0, 1.7, 3.5], "HSE06-D3(BJ)": [-11.3, -6.7, -3.5], "ωB97M-V": [-18.2, -12.2, -8.1], "spread": [17.5, 14.1, 11.8]}, "log10_rate_of_first_reaching_its_product_per_site_per_second": {"r²SCAN+rVV10": [-9.0, -7.2, -6.0], "rev-vdW-DF2": [-10.1, -8.2, -6.8], "optB88-vdW": [-8.2, -6.6, -5.5], "HSE06-D3(BJ)": [-7.3, -5.9, -4.8], "ωB97M-V": [-9.4, -7.5, -6.3], "spread": [2.8, 2.3, 2.0]}, "log10_rate_per_site_per_second_if_it_were_the_only_reaction": {"r²SCAN+rVV10": [-9.0, -7.4, -8.0], "rev-vdW-DF2": [-10.2, -10.1, -10.5], "optB88-vdW": [-8.3, -8.3, -9.0], "HSE06-D3(BJ)": [-7.3, -5.9, -4.9], "ωB97M-V": [-9.4, -7.5, -6.3], "spread": [2.9, 4.2, 5.6]}}, {"equation": "[CH₂O₃S]H* + RuO₄ → [CH₂O₃S]ORuO₂(OH)*, where the inhibitor's group is in square brackets", "vibrations": "estimated", "over_its_transition_state_from_the_bound_molecule": {"log10_prefactor_per_second_at_250_C": 11.7, "log10_rate_constant_per_second": {"r²SCAN+rVV10": [-6.0, -2.6, -0.3], "rev-vdW-DF2": [-5.5, -2.2, 0.0], "optB88-vdW": [-7.0, -3.4, -1.0], "HSE06-D3(BJ)": [-6.7, -3.2, -0.8], "ωB97M-V": [-6.9, -3.3, -0.9], "spread": [1.5, 1.2, 1.0]}}, "log10_rate_per_site_per_second_if_it_were_the_only_reaction": {"r²SCAN+rVV10": [-12.7, -10.2, -8.5], "rev-vdW-DF2": [-13.1, -10.6, -9.3], "optB88-vdW": [-12.1, -9.8, -8.6], "HSE06-D3(BJ)": [-11.7, -9.4, -7.8], "ωB97M-V": [-13.8, -11.1, -9.3], "spread": [2.1, 1.7, 1.5]}}]}}, "run_times": ["annealing of the layer with the learned potential PET-MAD and D3(BJ) (115 atoms): 359 s on 16 vCPUs (AMD EPYC).", "search for the precursor's poses on the layer with the learned potential PET-MAD and D3(BJ) (120 atoms): 514 s on 16 vCPUs (Intel Xeon).", "search for the precursor's reaction in the layer with the learned potential PET-MAD and D3(BJ), 2 runs (120 atoms): 1,578 to 1,813 s each on 16 vCPUs (AMD EPYC).", "r²SCAN+rVV10 relaxation of a molecule in the DFT code, with the learned potential PET-MAD choosing the steps (5 atoms): 27 s on 8 vCPUs (AMD EPYC).", "r²SCAN+rVV10 single point of a molecule in the DFT code, with a search for lower electronic states (5 atoms): 35 s on 8 vCPUs (AMD EPYC).", "r²SCAN+rVV10 relaxation, with the learned potential PET-MAD choosing the steps, 8 runs (115 to 120 atoms): 24 to 146 s each on 16 vCPUs (AMD EPYC, Intel Xeon).", "anneals by molecular dynamics, and relaxations with a learned potential, and not DFT, 4 runs (120 atoms): 111 to 162 s each on one shared H100.", "r²SCAN+rVV10 single point, with a search for lower electronic states, 6 runs (115 to 120 atoms): 46 to 535 s each on 16 vCPUs (AMD EPYC, Intel Xeon).", "r²SCAN+rVV10 search for a saddle in the DFT code, with the learned potential PET-MAD choosing the steps, 2 runs (120 atoms): 79 to 129 s each on 16 vCPUs (AMD EPYC).", "rev-vdW-DF2 single point, with a search for lower electronic states (115 atoms): 39 s on 16 vCPUs (AMD EPYC).", "optB88-vdW single point, with a search for lower electronic states (115 atoms): 36 s on 16 vCPUs (AMD EPYC).", "HSE06-D3(BJ) single point, with a search for lower electronic states (115 atoms): 15 s on one H100.", "ωB97M-V single point, with a search for lower electronic states (115 atoms): 26 s on one H100.", "rev-vdW-DF2 single point of a molecule in the DFT code, with a search for lower electronic states (5 atoms): 14 s on 8 vCPUs (AMD EPYC).", "optB88-vdW single point of a molecule in the DFT code, with a search for lower electronic states (5 atoms): 13 s on 8 vCPUs (AMD EPYC).", "HSE06-D3(BJ) single point of a molecule in the DFT code, with a search for lower electronic states (5 atoms): 16 s on 8 vCPUs (AMD EPYC).", "ωB97M-V single point of a molecule in the DFT code, with a search for lower electronic states (5 atoms): 36 s on 8 vCPUs (AMD EPYC).", "rev-vdW-DF2 single points on 5 structures in the DFT code, with a search for lower electronic states (120 atoms): 423 s on 16 vCPUs (AMD EPYC).", "optB88-vdW single points on 5 structures in the DFT code, with a search for lower electronic states (120 atoms): 297 s on 16 vCPUs (AMD EPYC).", "HSE06-D3(BJ) single points on 5 structures in the DFT code, with a search for lower electronic states (120 atoms): 110 s on one H100.", "ωB97M-V single points on 5 structures in the DFT code, with a search for lower electronic states (120 atoms): 270 s on one H100.", "r²SCAN+rVV10 force constants by finite differences in the DFT code, 2 runs (115 to 120 atoms): 184 to 433 s each on 16 vCPUs (AMD EPYC).", "r²SCAN+rVV10 force constants by finite differences in the DFT code (5 atoms): 96 s on 8 vCPUs (AMD EPYC)."]}